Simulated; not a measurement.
{"formula": "BaPtO3", "space_group": "P6_3mc", "property": "electronic permittivity and Born charges", "method": {"name": "HSE06 perturbation theory, with the ions held, on the structure from r²SCAN", "program": "dft", "known_error": "In our tests of HSE06 on 19 crystals without moments, the electronic permittivity was typically 2% from the measured one, and at worst 35% too low."}, "notes": ["The indices and the reflectance, at normal incidence, hold well below the gap and above the vibrations, and the polarisability is by Clausius and Mossotti's relation. A single permittivity is a mean over directions, and the single index and the reflectance follow from the mean electronic permittivity. The principal indices are listed lowest first, and the birefringence is their spread.", "Tensors have x along a and y in the plane of a and b, and a Born tensor is that of the atom at its site's listed position, with a row for each direction of the field.", "The structure's stability wasn't tested in HSE06.", "The values leave out spin–orbit coupling.", "The remaining notes are on the crystal's structure and ground state.", "In our tests on compounds of Rh, Ir, Pd, Pt or Au with oxygen or a halogen, the gap in r²SCAN was typically 30 to 50% narrower than HSE06's, which may itself be too wide.", "With spin–orbit coupling a gap in r²SCAN is usually too narrow, so it needn't be nearer the real one than the gap without."], "caution": "The crystal's structure or ground state is in some doubt; see the notes after the results.", "structure": {"cell": {"a": 5.703, "c": 5.557}, "sites": [["Ba", "2b", "1/3", "2/3", 0], ["Pt", "2a", 0, 0, 0.1271], ["O", "6c", 0.1502, 0.8498, 0.3757]], "relaxed_in": "r²SCAN", "starting_structure": "a calculated one from the Alexandria database"}, "values": {"electronic_permittivity": 4.43, "refractive_index": 2.1, "principal_refractive_indices": [1.909, 1.909, 2.451], "birefringence": 0.542, "reflectance_below_the_gap": 0.127, "electronic_polarisability_Å3_per_formula_unit": 9.97, "electronic_permittivity_tensor": [[3.64, 0, 0], [0, 3.64, 0], [0, 0, 6.01]], "born_charges_e": [{"site": "Ba", "mean": 2.93, "tensor": [[3.15, 0, 0], [0, 3.15, 0], [0, 0, 2.49]]}, {"site": "Pt", "mean": 2.73, "tensor": [[1.37, 0, 0], [0, 1.37, 0], [0, 0, 5.47]]}, {"site": "O", "mean": -1.89, "tensor": [[-1.75, 0.42, 0.21], [0.42, -1.26, -0.12], [0.17, -0.1, -2.65]]}]}, "ground_state": {"method": "r²SCAN", "program": "dft", "energy_above_hull_meV_per_atom": 23, "magnetic_order": "none"}, "notes_on_the_results": {"notes": ["The remaining notes are on the crystal's structure and ground state.", "The crystal lies 23 meV per atom above another structure of this formula, one built by analogy with a form of BaMnO₃, in space group P6_3cm."]}, "run_times": {"this_property": ["HSE06 single point (10 atoms, 36 k-points): 12 s on 16 vCPUs (AMD EPYC).", "HSE06 DFPT permittivity and Born charges with their ground state (10 atoms, 36 k-points, further k-points of its own for the field's response): 39 s on 16 vCPUs (AMD EPYC).", "Together these used 14 vCPU-minutes."]}}